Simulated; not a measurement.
{"formula": "Ti3SeBr7", "space_group": "P3", "property": "electric field gradients and quadrupole couplings", "method": {"name": "r²SCAN+U+rVV10 (U = 1.4 eV on Ti)", "program": "dft", "known_error": "In our tests on 74 crystals, none a known magnet or with a U, 83 quadrupole couplings lay typically 10% from the measured ones, but small ones can be far off, and in four salts with nearly degenerate d orbitals Fe's Mössbauer splittings were mostly 1.6 to 3 times too large."}, "notes": ["The gradients are for atoms at rest. Vzz is the tensor's principal value of largest size. A coupling is the size of eQVzz/h, for the isotope's tabulated quadrupole moment Q (Stone, IAEA, INDC(NDS)-0833, 2021). A site's number counts its element's sites in the structure's order.", "The gradients are those of the magnetic state, whose order, uneven filling of the orbitals or slight distortion can give a site a gradient or an asymmetry that the structure's symmetry forbids. Where it makes a site's atoms differ, the largest is given. An NQR line leaves out the hyperfine field of that order, which would split it.", "The remaining notes are on the crystal's structure and ground state.", "In our tests on five chlorides and bromides, the gap in r²SCAN with a U was up to 1.5 eV too narrow.", "r²SCAN+U+rVV10 can choose the wrong magnetic order, or give one to a crystal that really has none.", "A U can give moments to a compound with one d electron that really has none, as it does the metal SrVO₃, and VO₂, whose ions really pair.", "With a U, an order of the d orbitals can distort a crystal far more than it really does."], "caution": "The crystal's structure or ground state is in some doubt; see the notes after the results.", "values": {"sites": {"Ti": {"Vzz_1e21_V_per_m2": 6.94, "asymmetry": 0.35, "isotope": "49Ti", "quadrupole_coupling_size_MHz": 41.4, "highest_NQR_line_MHz": 8.76}, "Se": {"Vzz_1e21_V_per_m2": -2.47, "asymmetry": 0.0}, "Br1": {"Vzz_1e21_V_per_m2": -2.8, "asymmetry": 0.0, "Vzz_axis": "along c", "isotope": "79Br", "quadrupole_coupling_size_MHz": 20.9, "highest_NQR_line_MHz": 10.4}, "Br2": {"Vzz_1e21_V_per_m2": -17.8, "asymmetry": 0.46, "Vzz_axis": "at 88° to its shortest bond (to Ti)", "isotope": "79Br", "quadrupole_coupling_size_MHz": 133, "highest_NQR_line_MHz": 68.6}, "Br3": {"Vzz_1e21_V_per_m2": -17.7, "asymmetry": 0.05, "Vzz_axis": "at 89° to its shortest bond (to Ti)", "isotope": "79Br", "quadrupole_coupling_size_MHz": 132, "highest_NQR_line_MHz": 66.0}}}, "structure": {"cell": {"a": 7.439, "c": 6.203}, "sites": [["Ti", "3d", 0.1579, 0.3171, 0], ["Se", "1a", 0, 0, 0.2451], ["Br", "1b", "1/3", "2/3", 0.7515], ["Br", "3d", 0.0059, 0.4996, 0.2282], ["Br", "3d", 0.3277, 0.1712, 0.7515]], "relaxed_in": "r²SCAN+U+rVV10 (U = 1.4 eV on Ti)", "starting_structure": "a calculated one, made by putting other elements into a structure from the Materials Project or the Crystallography Open Database and relaxing it with the learned potential PET-OMat"}, "ground_state": {"method": "r²SCAN+U+rVV10", "program": "dft", "energy_above_hull_meV_per_atom": 10, "magnetic_order": "ferromagnetic", "kind_of_order_is_decided_in_this_method": false}, "notes_on_the_results": {"notes": ["By Löwdin's projections, Br1's p orbital along the axis of Vzz holds 1.82 electrons, and the two across it 1.80 each on average; Br2's p orbital along the axis of Vzz holds 1.89 electrons, and the two across it 1.75 each on average; Br3's p orbital along the axis of Vzz holds 1.88 electrons, and the two across it 1.75 each on average. These counts move charge from anions to cations, so they compare only between sites with like neighbours, and to about 0.03 electron. In our tests an imbalance of under 0.2 electron followed the gradient poorly.", "The remaining notes are on the crystal's structure and ground state.", "The crystal's relaxation began in space group P3m1 with 11 atoms in the primitive cell, and didn't keep that symmetry.", "The magnetic order is undecided, since an order that lay near or below parallel spins in rougher runs has no final run on this structure.", "The electrons with a U may settle in several states, and this is the lowest that a search found in this cell."]}, "run_times": {"this_property": ["r²SCAN+U+rVV10 single point with electric field gradients (22 atoms, 108 k-points, spin-polarised): 5.0 min on 16 vCPUs (Intel Xeon).", "r²SCAN+U+rVV10 single point (22 atoms, 108 k-points, spin-polarised): 8.4 min on 16 vCPUs (Intel Xeon).", "Together these used 3.6 vCPU-hours."]}}